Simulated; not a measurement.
{"formula": "TaPtGa", "space_group": "F-43m", "property": "point defect", "of": {"defect": "interstitial H"}, "method": {"name": "DD-RSH-CAM supercell at one k-point, with the atoms held where r²SCAN left them after a search in PBEsol, and corrected for its size", "program": "VASP 6.6.1, with our DFT code for the band gap and the permittivities, our DFT code for the step to the valence-band top, and pydefect 0.10.1 for the correction", "known_error": "Hydrogen's levels were 0.13 eV from measured ones on average in eight semiconductors. Any check of this hybrid's levels against measurement, here or in the notes, used r²SCAN's step from the supercell's highest filled level to the valence-band top. None was repeated with the hybrid's own step, which is used here. That step is calculated in our DFT code, and is taken to be the same in VASP."}, "notes": ["Charges from +1 to −1 were calculated, in a supercell of 48 atoms whose images lie 10.4 Å apart. There, at one mean-value k-point, away from Γ, VASP relaxed twelve defect structures with PBEsol, and then, with r²SCAN, the best at each charge that the defect held. A relaxation stops, often at its first step in the second functional, once it is predicted to gain under 4 meV more in the first or 8 meV in the second, and that gain is counted. One that runs out of steps may have up to 50 meV left. The size correction (after Kumagai and Oba) uses a static permittivity of 24.", "Only its likeliest places were calculated, so a lower one may have been missed. Only the nearest neighbours are listed, so longer bonds may be left out.", "The remaining notes are on the crystal's structure and ground state.", "In an intermetallic compound, boride, carbide or silicide of a transition metal, the gap in r²SCAN can be too wide as well as too narrow.", "With spin–orbit coupling a gap in r²SCAN is usually too narrow, so it needn't be nearer the real one than the gap without."], "structure": {"cell": {"a": 6.018}, "sites": [["Ta", "4a", 0, 0, 0], ["Pt", "4c", 0.25, 0.25, 0.25], ["Ga", "4b", 0.5, 0.5, 0.5]], "relaxed_in": "r²SCAN", "starting_structure": "a calculated one from the Open Quantum Materials Database"}, "values": {"host_band_gap_eV": 1.25, "stable_charges": [1, -1], "transition_levels": [{"charges": "+1/-1", "above_valence_band_eV": 0.79, "below_conduction_band_eV": 0.46}]}, "ground_state": {"method": "r²SCAN", "program": "our DFT code", "energy_above_hull_meV_per_atom": 0, "magnetic_order": "none"}, "notes_on_the_results": {"notes": ["VASP then ran DD-RSH-CAM on three of the defect's structures and on the perfect cell, with the atoms held. Those are the states that were stable in r²SCAN or might become so, and the hybrid hasn't tested any other charge. The valence-band top is the perfect cell's highest level, moved by DD-RSH-CAM's own step from its k-point to the true top, and the gap of 1.3 eV is DD-RSH-CAM's by our DFT code. These values leave out spin–orbit coupling, which narrows the ground state's gap by 0.16 eV. The step from the perfect cell's highest filled level to the valence-band top is 0.13 eV, by two DD-RSH-CAM runs in our DFT code on r²SCAN's structures: the perfect supercell at its one k-point, and the crystal's own cell on a k-mesh. Having only one k-point shifts that level, usually downwards through the exact exchange, and counting the step from it cancels that error. DD-RSH-CAM's share of exact exchange falls from 100% at short range to 5% at long range, which is the inverse of the crystal's electronic permittivity, and is half way between at 0.3 Å. Where a band edge is made of d levels whose shell isn't full, DD-RSH-CAM's gap can be far too wide: by 1 to 3 eV in the monoxides from MnO to NiO (Liu et al., 2020, J. Phys.: Condens. Matter 32, 015502). In our tests it is 0.7 eV too wide in TiO₂, whose shell is empty, and in LiCoO₂, whose cobalt has no moment, it is 6.5 eV where HSE06 gives 4.2.", "As the Fermi level rises through the gap, the defect's charge goes from +1 to −1. (+1/−1) lies 0.79 eV above the valence-band top and 0.46 eV below the conduction-band bottom. It takes more than one electron at once (negative U), and there the charge 0 lies 0.22 eV higher.", "Counting from the valence-band top, the study from r²SCAN's energies, in HSE06's gap of 1.6 eV, has (+1/−1) at 1.18 eV. That puts (+1/−1) 0.45 eV below HSE06's conduction-band bottom.", "At a charge of +1, it has 1 Pt at 1.65 Å. At a charge of −1, it has 1 Ta at 1.84 Å."]}, "run_times": {"this_property": ["Our DFT code, r²SCAN DFPT permittivity and Born charges with their ground state (3 atoms, 432 k-points, 1,024-point k-mesh for the density and further k-points of its own for the field's response): 20 s on 4 vCPUs (AMD EPYC).", "Our DFT code, RPA@r²SCAN dielectric matrix at one q-point with its ground state (3 atoms, 2×2×2 k-mesh, 489 empty bands, 150 eV screening cutoff): 6 s on 4 vCPUs (Intel Xeon).", "Our DFT code, DD-RSH-CAM single point (3 atoms, 7×7×7 k-mesh): 18 s on 16 vCPUs (Intel Xeon).", "Our DFT code, DD-RSH-CAM's screened stand-in single point with band energies (3 atoms, 7×7×7 k-mesh, bands at 3 k-points): 35 s on 16 vCPUs (Intel Xeon).", "Our DFT code, r²SCAN single point (3 atoms, 6×6×6 k-mesh): 5 s on 4 vCPUs (Intel Xeon).", "Our DFT code, HSE06 single point with band energies (3 atoms, 7×7×7 k-mesh, bands at 3 k-points): 15 s on 16 vCPUs (AMD EPYC).", "Our DFT code, r²SCAN single point with band energies (3 atoms, 7×7×7 k-mesh, bands at 4 k-points): 6 s on 4 vCPUs (Intel Xeon).", "Our DFT code, r²SCAN DFPT Γ-point phonons, permittivity and Born charges with their ground state (3 atoms, 432 k-points, 1,024-point k-mesh for the density and further k-points of its own for the field's response): 24 s on 4 vCPUs (AMD EPYC).", "pydefect, finite-size charge corrections, 14 runs: 2 to 3 s each on 4 vCPUs, summing to 31 s.", "Our DFT code, DD-RSH-CAM single point of the perfect supercell for the step to the valence-band top (48 atoms, 1 k-point): 50 s on 16 vCPUs (Intel Xeon).", "Our DFT code, DD-RSH-CAM single point with band edges for the step to the valence-band top (3 atoms, 392 k-points): 31 s on 16 vCPUs (Intel Xeon).", "Its runs, timed or not, include those on the perfect crystal, and the semilocal search for the defect's structures."]}}